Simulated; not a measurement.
{"reaction": "Ru(acac)3 + H2 → RuH(acac)2 + Hacac", "what": "Exchange of acac in tris(acetylacetonato)ruthenium with H2, in the gas", "ligands": {"acac": "acetylacetonato"}, "about": "Each species is calculated as one uncharged molecule in vacuum, in its lowest form found, whatever its form in a real solid, liquid or vapour. Molecules are chosen to fill series, and some have never been made.", "series": ["Exchange of acac in M(acac)3 with H2, in the gas", "Exchange of X in RuX3 with H2, in the gas", "Exchange of acac in Ru(acac)3 with a co-reactant, in the gas"], "method": {"program": "The DFT code, in Gaussian basis sets, with all electrons and scalar relativity (X2C).", "structures": "Shapes, conformers and spins were searched with the learned potential OrbMol-v2. The lowest few of each spin were then relaxed in PBE0-D3(BJ), which also gave the harmonic vibrations. That used x2c-TZVPPall on C and H, and the energies' basis on other atoms.", "energies": "Single points on those structures, each with a search for lower electronic states, in x2c-TZVPPall (quadruple zeta from K on) with added diffuse functions, and with no counterpoise correction. Open shells are unrestricted, and so is a singlet where that lowers it. Each species has the spin that is lowest in ωB97M-V, which is the main method. ωB97M(2) is a double hybrid. Its second-order term can fail badly for a partly filled d shell, above all in the first row.", "thermal_terms": "An ideal gas at 1 bar, of rigid rotors with PBE0-D3(BJ)'s unscaled harmonic vibrations. The entropy of modes under about 100 cm⁻¹ is damped by Grimme's formula. Only one conformer counts, so entropies and free energies of floppy molecules are rough. All the methods share these terms, and the spin–orbit shift.", "charges_and_bond_orders": "Intrinsic charges and spin populations come from the DFT code's own form of intrinsic atomic orbitals, and bond orders are Wiberg–Mayer indices in similar orbitals.", "spin_orbit_coupling": "Its shift is that of self-consistent two-component PBE0, in a triple-zeta basis with spin–orbit core potentials on heavy atoms. A light degenerate radical has its first-order lowering instead, and a free F, Cl or Br atom has its hydride's shift plus that lowering (an atom's from the DFT code's built-in PBE atom)."}, "check_against_measurements": "This reaction counts as unchecked, as the check had too few cases like it. On 30 measured exchange enthalpies (nearly all the mean, per ligand, of replacing all of a centre's halides, methyls or hydrides with HF or water), ωB97M-V is off by a mean of 5 kJ/mol (11%), and passes the marks that were set beforehand.", "check_of_the_search": "Of 139 random reactions that were searched again, with 2.5 times the effort and other random starts, 0 of 263 species and 2 of 32 saddles came out over 4 kJ/mol lower. The largest fall in a barrier was 41 kJ/mol (13%). The reaction enthalpies moved by a mean of 0.1 kJ/mol (0.04%). That leaves out 1 whose repeat hadn't ended.", "products_less_reactants": {"enthalpy_at_298_K_kJ_per_mol": {"ωB97M-V": 100.4, "PBE0-D3(BJ)": 80.9, "r²SCAN-D4": 109.4, "ωB97M(2)": 117.3}, "agreement": "The 4 values agree on its sign. They span 36 kJ/mol, or 36% of ωB97M-V's.", "its_parts_kJ_per_mol": {"ωB97M-V electronic energy": 88.6, "spin–orbit shift": 0.7, "PBE0-D3(BJ) zero-point energy": 17.7, "heating to 298 K": -6.6}, "PBE0-D3(BJ)_entropy_at_298_K_J_per_mol_K": 96, "ωB97M-V_Gibbs_energy_at_1_bar_kJ_per_mol": {"298 K": 72, "500 K": 51, "700 K": 32}, "D3(BJ)_dispersion's_part_of_PBE0's_value_kJ_per_mol": 17.0}, "barrier": {"path": "One step, in the reactant's spin, in which one molecule of the co-reactant binds to the centre, and passes a hydrogen to the leaving ligand's donor atom. No other mechanism was searched, and one may be faster. Oxidative addition followed by reductive elimination, a common path on a centre with d electrons to spare, wasn't searched.", "search": "It's the lowest found in 32 tries with the learned potential OrbMol-v2, refined in PBE0-D3(BJ). Only the potential's own saddle, which lies close by, was followed downhill to both sides.", "check_against_measurements": "This kind of step is unchecked, as the check had no such case. A check on 9 measured activation energies (of β-hydride elimination from alkyls of B, Al and Ga, and of the decay of SiH4, Si2H6 and GeH4) missed its marks, as only 5 gave a saddle in PBE0. With ωB97M-V added for such saddles, 9 of the same cases give one, and ωB97M-V is off by a mean of 10 kJ/mol (6.3%), and most on Si2H6, whose saddle lies under its products. Its changes between like molecules are 83% off, and too few are clear for a verdict.", "from_the_separate_reactants_to_the_saddle_without_tunnelling": {"enthalpy_at_298_K_kJ_per_mol": {"ωB97M-V": 110.5, "PBE0-D3(BJ)": 93.9, "r²SCAN-D4": 101.5, "ωB97M(2)": 115.0}, "agreement": "The 4 values agree on its sign. They span 21 kJ/mol, or 19% of ωB97M-V's.", "its_parts_kJ_per_mol": {"ωB97M-V electronic energy": 104.5, "spin–orbit shift": 1.0, "PBE0-D3(BJ) zero-point energy": 11.5, "heating to 298 K": -6.6}, "PBE0-D3(BJ)_entropy_at_298_K_J_per_mol_K": -106, "ωB97M-V_Gibbs_energy_at_1_bar_kJ_per_mol": {"298 K": 142, "500 K": 165, "700 K": 190}, "D3(BJ)_dispersion's_part_of_PBE0's_value_kJ_per_mol": -5.4}, "saddle_in_PBE0-D3(BJ)": {"imaginary_wavenumber_cm⁻¹": 513, "breaking": [{"bond": "H–H", "length_Å": 0.931, "order": 0.47}, {"bond": "Ru–O", "length_Å": 3.161, "order": 0.06}], "forming": [{"bond": "O–H", "length_Å": 1.392, "order": 0.24}, {"bond": "Ru–H", "length_Å": 1.671, "order": 0.37}], "moving_hydrogen's_intrinsic_charge_e": 0.19, "centre's_intrinsic_charge_e": 1.16, "atoms_Å": "Ru 0.000 0.000 0.000; C 0.841 -4.014 -1.106; C 0.905 -2.740 -0.322; O 0.009 -1.890 -0.625; C 1.869 -2.583 0.670; C 1.949 -1.497 1.549; C 2.952 -1.514 2.661; O 1.208 -0.474 1.518; H 0.926 -3.786 -2.170; H -0.133 -4.482 -0.953; H 1.625 -4.712 -0.820; H 2.556 -3.401 0.828; H 3.622 -0.659 2.547; H 2.432 -1.392 3.613; H 3.535 -2.432 2.678; C -2.817 2.100 3.930; C -1.931 1.772 2.759; O -1.446 0.619 2.743; C -1.712 2.784 1.797; C -0.766 2.831 0.782; C -0.641 4.098 -0.016; O 0.092 1.945 0.454; H -3.197 3.119 3.905; H -3.652 1.397 3.950; H -2.250 1.948 4.850; H -2.282 3.692 1.936; H -0.811 3.865 -1.070; H -1.338 4.870 0.302; H 0.381 4.470 0.068; C -1.872 0.989 -3.697; C -0.782 0.730 -2.701; O -1.206 0.465 -1.531; C 0.546 0.804 -3.114; C 1.686 0.604 -2.320; C 3.041 0.762 -2.946; O 1.696 0.303 -1.098; H -1.484 1.229 -4.685; H -2.496 1.812 -3.342; H -2.512 0.108 -3.762; H 0.715 1.054 -4.151; H 2.986 0.983 -4.009; H 3.575 1.567 -2.437; H 3.616 -0.153 -2.792; H -1.460 -0.379 0.720; H -1.198 0.098 1.476"}}, "rates": {"method": "Transition-state theory for this one path, with no tunnelling or recrossing, for a free precursor molecule in 100 Pa of the co-reactant. It's capped where the step or its reverse would outrun the collisions of hard spheres 5 Å across. Oxidative addition followed by reductive elimination, a common path on a centre with d electrons to spare, wasn't searched. It's the forward rate alone, in the high-pressure limit, so a small molecule at a reactor's pressure can be far slower, and a surface far faster. The rates aren't checked against measurements, and an error of 10 kJ/mol changes one 8-fold at 300 °C. The methods share their entropies, whose error can be tenfold too, and isn't in the spread.", "200 °C": {"log10_of_the_rate_per_s": {"ωB97M-V": -7.9, "PBE0-D3(BJ)": -6.1, "r²SCAN-D4": -6.9, "ωB97M(2)": -8.4}, "spread_across_methods_in_powers_of_ten": 2.3, "in_ωB97M-V": {"set_by": "the saddle", "ΔH_kJ_per_mol": 108, "log10_of_the_prefactor_of_exp(−ΔH/RT)_per_s": 4.0}}, "300 °C": {"log10_of_the_rate_per_s": {"ωB97M-V": -5.8, "PBE0-D3(BJ)": -4.3, "r²SCAN-D4": -5.0, "ωB97M(2)": -6.2}, "spread_across_methods_in_powers_of_ten": 1.9, "in_ωB97M-V": {"set_by": "the saddle", "ΔH_kJ_per_mol": 107, "log10_of_the_prefactor_of_exp(−ΔH/RT)_per_s": 3.9}}, "400 °C": {"log10_of_the_rate_per_s": {"ωB97M-V": -4.3, "PBE0-D3(BJ)": -3.0, "r²SCAN-D4": -3.6, "ωB97M(2)": -4.7}, "spread_across_methods_in_powers_of_ten": 1.6, "in_ωB97M-V": {"set_by": "the saddle", "ΔH_kJ_per_mol": 106, "log10_of_the_prefactor_of_exp(−ΔH/RT)_per_s": 3.9}}}, "species": [{"species": "Ru(acac)3", "name": "tris(acetylacetonato)ruthenium", "formula": "C15H21O6Ru", "spin": "doublet", "⟨S²⟩_in_ωB97M-V": 0.754, "spins_tried": ["doublet", "quartet", "sextet"], "starts_relaxed": {"by the learned potential": 46, "by DFT, until clearly higher": 5}, "in_PBE0-D3(BJ)": {"bonds_to_the_centre": [{"ligand": "acac", "count": 2, "binds": "by 2 of its 2 possible donor atoms", "distances_Å": {"Ru–O": [1.992, 2.015]}, "sum_of_those_bonds'_orders": 0.89, "ligand's_intrinsic_charge_e": -0.42}, {"ligand": "acac", "count": 1, "binds": "by 2 of its 2 possible donor atoms", "distances_Å": {"Ru–O": [1.997, 1.998]}, "sum_of_those_bonds'_orders": 0.91, "ligand's_intrinsic_charge_e": -0.43}], "angles_degrees": {"O–Ru–O": [88, 89, 90, 91, 92, 94, 177, 178]}, "centre's_charge_e": {"intrinsic": 1.28, "Bader": 1.72}, "centre's_intrinsic_spin_population": 0.88, "dipole_moment_D": 0.67, "highest_filled_level_eV": -5.44, "orbital_gap_eV": 3.17, "zero_point_energy_kJ_per_mol": 894.8, "entropy_at_298_K_J_per_mol_K": 703, "strongest_harmonic_infrared_bands_[cm⁻¹,km/mol]": [[1308, 147], [1449, 367], [1473, 187], [1572, 1005], [1629, 1172]], "atoms_Å": "Ru 0.000 0.000 0.000; C 0.196 -4.225 -0.427; C 0.521 -2.854 0.081; O -0.286 -1.948 -0.304; C 1.616 -2.674 0.919; C 1.974 -1.474 1.554; C 3.116 -1.472 2.525; O 1.399 -0.363 1.404; H 0.167 -4.205 -1.518; H -0.802 -4.505 -0.085; H 0.914 -4.971 -0.095; H 2.200 -3.550 1.160; H 3.893 -0.799 2.158; H 2.772 -1.077 3.483; H 3.537 -2.464 2.672; C -3.201 0.790 2.716; C -2.027 1.035 1.817; O -1.442 -0.003 1.407; C -1.656 2.356 1.520; C -0.537 2.740 0.790; C -0.203 4.194 0.658; O 0.287 1.960 0.212; H -3.610 1.711 3.125; H -3.978 0.271 2.150; H -2.900 0.129 3.530; H -2.252 3.143 1.958; H -0.140 4.453 -0.400; H -0.935 4.833 1.147; H 0.783 4.376 1.092; C -2.418 0.765 -3.418; C -1.200 0.501 -2.585; O -1.428 0.377 -1.344; C 0.048 0.413 -3.209; C 1.277 0.167 -2.591; C 2.520 0.118 -3.427; O 1.469 -0.027 -1.353; H -2.181 0.887 -4.472; H -2.916 1.665 -3.051; H -3.119 -0.063 -3.297; H 0.064 0.550 -4.280; H 2.314 0.263 -4.486; H 3.212 0.890 -3.084; H 3.014 -0.845 -3.281"}}, {"species": "H2", "name": "hydrogen", "formula": "H2", "smiles": "[H][H]", "spin": "singlet"}, {"species": "RuH(acac)2", "name": "bis(acetylacetonato)hydridoruthenium", "formula": "C10H15O4Ru", "spin": "doublet", "⟨S²⟩_in_ωB97M-V": 0.754, "spins_tried": ["doublet", "quartet", "sextet"], "starts_relaxed": {"by the learned potential": 46, "by DFT, until clearly higher": 4}, "in_PBE0-D3(BJ)": {"bonds_to_the_centre": [{"ligand": "H", "count": 1, "distances_Å": {"Ru–H": 1.53}, "bond_order": 0.92, "relaxed_force_constant_N_per_m": 292, "ligand's_intrinsic_charge_e": -0.03}, {"ligand": "acac", "count": 2, "binds": "by 2 of its 2 possible donor atoms", "distances_Å": {"Ru–O": [1.991, 1.991]}, "sum_of_those_bonds'_orders": 0.92, "ligand's_intrinsic_charge_e": -0.44}], "angles_degrees": {"H–Ru–O": [90, 93], "O–Ru–O": [90, 91, 177]}, "centre's_charge_e": {"intrinsic": 0.93, "Bader": 1.3}, "centre's_intrinsic_spin_population": 0.96, "dipole_moment_D": 0.67, "highest_filled_level_eV": -5.32, "orbital_gap_eV": 3.39, "zero_point_energy_kJ_per_mol": 616.1, "entropy_at_298_K_J_per_mol_K": 562, "strongest_harmonic_infrared_bands_[cm⁻¹,km/mol]": [[1445, 319], [1471, 179], [1496, 85], [1574, 684], [1618, 837]], "atoms_Å": "Ru 0.000 0.000 0.000; H -0.242 0.221 -1.494; C 0.759 -4.045 -1.122; C -0.023 -2.836 -0.710; O 0.679 -1.832 -0.380; C -1.418 -2.885 -0.683; C -2.243 -1.865 -0.205; C -3.721 -2.085 -0.102; O -1.842 -0.729 0.192; H 0.116 -4.887 -1.369; H 1.377 -3.795 -1.986; H 1.435 -4.331 -0.314; H -1.890 -3.811 -0.978; H -4.037 -1.936 0.932; H -4.238 -1.338 -0.707; H -4.013 -3.081 -0.430; C -0.765 4.058 1.092; C 0.016 2.846 0.690; O -0.680 1.806 0.487; C 1.405 2.927 0.559; C 2.243 1.873 0.186; C 3.719 2.101 0.076; O 1.863 0.695 -0.089; H -1.479 4.303 0.303; H -0.125 4.918 1.278; H -1.343 3.834 1.991; H 1.867 3.884 0.752; H 4.040 1.893 -0.947; H 4.001 3.117 0.343; H 4.243 1.397 0.726"}}, {"species": "Hacac", "name": "acetylacetone (enol)", "formula": "C5H8O2", "smiles": "CC(=O)/C=C(/C)O", "spin": "singlet"}], "run_times": ["search over shapes, conformers and spins, with the learned potential OrbMol-v2, 4 runs (2 to 43 atoms): 10 to 399 s each on 4 vCPUs (AMD EPYC, Intel Xeon).", "PBE0-D3(BJ) relaxations and vibrations, in the DFT code (43 atoms): 1,766 s on 32 vCPUs (AMD EPYC).", "single points in four functionals, with PBE0's charges and bond orders, in the DFT code, 2 runs (43 to 45 atoms): 384 to 400 s each on 32 vCPUs (AMD EPYC).", "PBE0-D3(BJ) relaxations and vibrations, in the DFT code, 2 runs (2 to 15 atoms): 3 to 47 s each on 4 vCPUs (AMD EPYC).", "single points in four functionals, with PBE0's charges and bond orders, in the DFT code, 2 runs (2 to 15 atoms): 10 to 66 s each on 4 vCPUs (AMD EPYC).", "PBE0-D3(BJ) relaxations and vibrations, in the DFT code (30 atoms): 973 s on 16 vCPUs (AMD EPYC).", "single points in four functionals, with PBE0's charges and bond orders, in the DFT code (30 atoms): 388 s on 16 vCPUs (AMD EPYC).", "PBE0 single points without and with spin–orbit coupling, in the DFT code, 3 runs (30 to 45 atoms): 106 to 320 s each on 16 vCPUs (AMD EPYC).", "PBE0 single points without and with spin–orbit coupling, in the DFT code, 2 runs (2 to 15 atoms): 3 to 7 s each on 4 vCPUs (AMD EPYC).", "search for the saddle point, with the learned potential OrbMol-v2 (45 atoms): 2,446 s on 4 vCPUs (AMD EPYC).", "PBE0-D3(BJ) saddle search and vibrations, in the DFT code (45 atoms): 719 s on 32 vCPUs (AMD EPYC)."]}